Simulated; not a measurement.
{"formula": "Mn2B", "space_group": "Fddd", "property": "magnetic ground state among collinear orders", "method": {"name": "r²SCAN", "program": "dft", "known_error": "On metals of V to Ni other than oxides and halides in our tests, it told rightly whether a magnet has a net moment or is an antiferromagnet in 82 of 96, made strong magnets' net moments 14% too large on average, and gave moments to 13 of 22 that have no magnetic order."}, "notes": ["The moments are spins alone, and a site's is that within a sphere whose radius is about 0.4 of its atom's shortest bond.", "A label such as Mn1 counts that element's sites, in the structure's order.", "r²SCAN can give a metal moments that are too large, or that the real one lacks, and can choose the wrong order."], "caution": "Some of these results are doubtful; see the notes after them.", "values": {"magnetic_order": "antiferromagnetic", "kind_of_order_is_decided_in_this_method": true, "net_moment_μB_per_formula_unit": 0.0, "site_moments_μB": {"Mn1": [2.55, -2.55]}, "list_of_orders": [{"order": "the ground state's order (spins opposed in all of the Mn1–Mn1 pairs at 2.39 Å)", "energy_meV_per_magnetic_atom": -328}, {"order": "spins opposed in all of the Mn2–Mn2 pairs at 2.37 Å and all at 2.45 Å", "energy_meV_per_magnetic_atom": -278}, {"order": "spins opposed in all of the Mn2–Mn2 pairs at 2.37 Å, all of the Mn1–Mn1 pairs at 2.39 Å, all of the Mn2–Mn2 pairs at 2.45 Å and half of the Mn1–Mn2 pairs at 2.69 Å (1.8 to 2.1 μB on Mn)", "energy_meV_per_magnetic_atom": -240}, {"order": "parallel spins (1.9 μB on Mn)", "energy_meV_per_magnetic_atom": 0}]}, "structure": {"origin_choice": 2, "cell": {"a": 4.151, "b": 7.273, "c": 14.563}, "sites": [["Mn", "16f", 0.125, 0.2936, 0.125], ["Mn", "16g", 0.125, 0.125, 0.5436], ["B", "16g", 0.125, 0.125, 0.0003]], "relaxed_in": "r²SCAN", "starting_structure": "a calculated one from the Open Quantum Materials Database"}, "ground_state": {"method": "r²SCAN", "program": "dft", "energy_above_hull_meV_per_atom": 37}, "notes_on_the_results": {"notes": ["By their coarse meshes of k-points, the list's energies can be several meV off.", "Spins are opposed in all of the Mn1–Mn1 pairs at 2.39 Å and in all at 2.45 Å. The spins form alternating (011) layers, 1.1 to 2.2 Å apart.", "This is the lowest state found from 55 collinear starts. The list's distances and energies, per magnetic atom, are from rougher runs with fewer k-points, on one structure close to the final one. With the two compared states relaxed and with the full k-points, this state lies 316 meV per magnetic atom below parallel spins. The list leaves out further states, from −69 up. The atoms that count as magnetic here are half of the Mn."]}}